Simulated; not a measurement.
{"material": "amorphous B₅₂Si₂₂Al₁₆Zn₁₀ oxide", "family": "silicate glasses and oxynitrides", "design": {"base": "B", "second": "Si", "second_percent": 22, "third": "Al", "third_percent": 16, "fourth": "Zn", "fourth_percent": 10, "nitrogen": 0}, "nominal_atomic_percent": {"Al": 6.25, "B": 20.31, "O": 60.94, "Si": 8.59, "Zn": 3.91}, "method": "One cell of this glass, which learned potentials quenched from the melt and DFT then relaxed. One cell's values scatter about the glass's. Springs kept the hot anions from pairing. So fast a quench leaves more disorder than a real glass has, and the composition may really crystallise or unmix. VASP then calculated the cells in r²SCAN+rVV10 at one k-point, without spin. A cell counts as relaxed if no force is over 0.15 eV/Å. A learned potential proposes how the ions follow a strain or a field, and directions in which it slides are pinned. That can leave one cell's modulus a fifth too high. The moduli are Voigt's averages, an upper bound. Neighbours are counted within 1.32 times the cation's usual distance to its three nearest anions, and their means are over the cations. The mean bond length averages each kind of bond's median. The formation energy is from the elements' crystals and molecules, whose runs had their own cutoff and k-meshes, with no correction. The electrons' responses are plain r²SCAN's. The spectrum is of independent electrons on a finer mesh, with the empty bands raised by HSE06's shift. Tauc's line is fitted where α is 30,000 to 200,000 per cm, and no gap is given where it ends well below the cells' lowest transitions. The index is at 633 nm, from ε∞ in a finite field, with that spectrum's dispersion.", "check_against_measurements": {"summary": "Against measurements on dense films and bulk glasses of oxides and oxynitrides, this method's mean error, and its root-mean-square error in a change, were: density 1% low and 5% (45 cases); Young's modulus 18% low and 21% (29 cases); index 1% high and 3% (34 cases); dielectric constant κ 3% low and 37% (76 cases); Tauc gap 13% low and 23% (31 cases, and 1 with no value). Over amorphous materials of all sorts, they were 1% high and 2% for 50 bond lengths, and 1% high and 13% for 53 coordination numbers. No formation energy or thermal conductivity was compared.", "properties": {"density": {"bar": "met", "least_change_taken_as_resolved": "12%"}, "Young's modulus": {"bar": "missed, with an error in a change of 21% (23% among films), against a bar of 11% and 64% for predicting no change", "least_change_taken_as_resolved": "26%"}, "refractive index": {"bar": "missed, with an error in a change of 4.1% among films, against a bar of 3.5% and 19% for predicting no change", "least_change_taken_as_resolved": "7%"}, "dielectric constant κ": {"bar": "missed, with an error in a change of 37% (45% among films), against a bar of 15% and 90% for predicting no change", "least_change_taken_as_resolved": "57%"}, "Tauc gap": {"bar": "missed, with an error in a change of 23%, against a bar of 9% and 39% for predicting no change", "least_change_taken_as_resolved": "26%"}, "mean bond length": {"bar": "missed, with an error in a change of 2.7% among films, against a bar of 2% and 22% for predicting no change", "least_change_taken_as_resolved": "4%"}, "mean coordination number": {"bar": "missed, with an error in a change of 13% (15% among films), against a bar of 10% and 69% for predicting no change", "least_change_taken_as_resolved": "17%"}}}, "atoms_in_the_cell": {"Al": 6, "B": 20, "O": 61, "Si": 9, "Zn": 4}, "density_g_per_cm3": 2.412, "youngs_modulus_gpa": 43.851, "mean_coordination": 3.538, "mean_bond_length_angstrom": 1.58, "formation_energy_ev_per_atom": -2.648, "bulk_modulus_gpa": 25.362, "shear_modulus_gpa": 18.093, "failures": [], "structure_from_the_learned_potential": {"cubic_cell_side_angstrom": 10.97, "positions_angstrom": {"Al": [[2.588, 7.69, 9.525], [1.103, 2.941, 10.374], [5.192, 7.668, 1.062], [9.577, 6.459, 6.927], [6.537, 3.633, 7.965], [10.27, 8.343, 9.373]], "B": [[3.627, 2.959, 0.274], [0.443, 4.522, 8.077], [1.261, 10.144, 9.064], [2.534, 2.55, 4.656], [3.169, 6.7, 2.466], [2.24, 4.215, 6.337], [7.929, 1.6, 9.002], [9.774, 10.802, 8.957], [3.589, 10.101, 9.929], [6.007, 10.542, 3.59], [7.733, 8.278, 0.751], [9.244, 6.453, 0.029], [10.15, 9.88, 4.616], [3.357, 8.183, 6.809], [2.749, 1.961, 2.42], [1.883, 5.57, 0.499], [9.305, 4.569, 3.601], [6.29, 6.964, 3.759], [2.946, 5.539, 4.623], [3.527, 10.636, 3.025]], "O": [[6.185, 7.322, 2.486], [3.659, 8.822, 10.361], [0.257, 0.014, 8.82], [7.936, 2.627, 8.175], [1.576, 5.351, 4.43], [8.029, 7.128, 0.108], [9.352, 5.204, 0.54], [7.914, 6.168, 6.573], [1.869, 3.021, 5.759], [2.241, 5.843, 1.85], [4.564, 0.037, 10.193], [8.973, 0.418, 1.186], [1.612, 4.819, 7.32], [2.141, 6.28, 10.399], [4.68, 3.651, 10.78], [3.637, 7.77, 1.87], [6.512, 4.035, 6.187], [2.788, 2.37, 10.347], [7.095, 9.111, 6.945], [8.728, 3.829, 2.636], [2.553, 10.593, 9.134], [4.879, 10.629, 2.815], [9.119, 9.437, 5.383], [5.937, 10.412, 4.948], [8.598, 8.842, 1.637], [4.499, 8.936, 6.62], [9.882, 10.335, 3.362], [8.495, 2.766, 0.297], [6.454, 4.771, 9.257], [5.053, 6.306, 10.967], [9.227, 1.142, 9.556], [1.034, 7.746, 3.608], [10.471, 6.81, 5.489], [3.651, 6.243, 3.721], [9.512, 8.1, 7.718], [3.148, 7.492, 7.923], [10.297, 6.996, 10.401], [8.879, 4.504, 4.874], [1.854, 2.571, 3.385], [3.801, 2.151, 4.614], [6.777, 4.594, 0.965], [2.802, 0.624, 2.349], [0.091, 1.892, 0.368], [6.732, 5.697, 4.116], [10.448, 5.355, 3.242], [6.059, 7.817, 4.821], [0.478, 3.469, 8.895], [6.828, 0.976, 9.464], [9.428, 9.755, 9.845], [7.21, 10.678, 2.962], [3.402, 4.853, 5.724], [2.377, 8.162, 5.817], [1.057, 8.754, 9.269], [6.479, 8.858, 0.443], [2.883, 9.74, 3.808], [10.367, 5.351, 7.945], [1.228, 4.345, 0.537], [5.003, 2.74, 7.788], [3.375, 2.864, 1.635], [9.129, 10.719, 7.665], [0.486, 9.858, 5.046]], "Si": [[8.644, 10.31, 2.324], [0.335, 6.411, 4.242], [7.456, 5.138, 5.45], [8.695, 9.365, 6.949], [8.29, 4.135, 1.096], [5.76, 4.908, 10.691], [9.526, 1.54, 0.187], [1.717, 8.925, 4.56], [5.899, 9.039, 5.834]], "Zn": [[4.84, 2.998, 5.907], [1.121, 4.225, 2.511], [6.429, 10.452, 10.444], [4.535, 1.6, 9.137]]}}, "structure_relaxed_by_dft": {"cubic_cell_side_angstrom": 10.876, "positions_angstrom": {"Al": [[2.687, 7.583, 9.51], [1.028, 2.849, 10.301], [5.025, 7.742, 0.919], [9.431, 6.396, 6.903], [6.437, 3.55, 7.844], [10.281, 8.281, 9.291]], "B": [[3.526, 2.907, 0.309], [0.368, 4.452, 8.049], [1.409, 10.072, 8.99], [2.403, 2.44, 4.641], [3.133, 6.627, 2.485], [2.17, 4.121, 6.325], [7.96, 1.594, 8.755], [9.854, 10.773, 8.831], [3.726, 10.02, 9.938], [5.953, 10.559, 3.617], [7.632, 8.178, 0.812], [9.181, 6.392, 0.018], [10.119, 9.865, 4.53], [3.383, 8.072, 6.79], [2.63, 1.833, 2.433], [1.867, 5.475, 0.521], [9.162, 4.535, 3.541], [6.241, 7.014, 3.618], [2.904, 5.463, 4.635], [3.5, 10.496, 3.051]], "O": [[6.065, 7.279, 2.325], [3.765, 8.731, 10.39], [0.444, 0.088, 8.751], [7.93, 2.661, 7.974], [1.532, 5.279, 4.438], [7.972, 7.066, 0.122], [9.251, 5.101, 0.437], [7.767, 6.13, 6.534], [1.774, 2.928, 5.758], [2.239, 5.719, 1.876], [4.655, 0.078, 10.229], [8.758, 0.335, 1.063], [1.546, 4.749, 7.301], [2.121, 6.206, 10.342], [4.492, 3.713, 10.735], [3.535, 7.713, 1.872], [6.361, 3.999, 6.074], [2.719, 2.274, 10.26], [7.1, 9.118, 6.876], [8.583, 3.806, 2.571], [2.729, 10.476, 9.061], [4.844, 10.595, 2.808], [9.097, 9.362, 5.278], [5.841, 10.503, 4.986], [8.48, 8.714, 1.748], [4.511, 8.807, 6.513], [9.846, 10.352, 3.284], [8.303, 2.695, 0.261], [6.308, 4.677, 9.136], [4.947, 6.344, 10.747], [9.253, 1.199, 9.394], [1.023, 7.678, 3.62], [10.324, 6.722, 5.464], [3.607, 6.203, 3.756], [9.466, 8.047, 7.658], [3.266, 7.384, 7.923], [10.257, 6.972, 10.364], [8.731, 4.478, 4.813], [1.714, 2.466, 3.373], [3.667, 2.023, 4.562], [6.646, 4.601, 0.918], [2.658, 0.492, 2.386], [0.026, 1.858, 0.462], [6.619, 5.745, 4.057], [10.327, 5.303, 3.197], [6.157, 7.98, 4.609], [0.387, 3.369, 8.833], [6.888, 0.884, 9.137], [9.492, 9.733, 9.726], [7.176, 10.659, 3.03], [3.348, 4.733, 5.713], [2.313, 8.073, 5.888], [1.176, 8.692, 9.205], [6.449, 8.837, 0.41], [2.975, 9.565, 3.879], [10.215, 5.308, 7.943], [1.2, 4.255, 0.536], [4.923, 2.614, 7.683], [3.3, 2.717, 1.659], [9.252, 10.671, 7.519], [0.544, 9.858, 4.982]], "Si": [[8.548, 10.229, 2.32], [0.301, 6.343, 4.227], [7.311, 5.127, 5.38], [8.706, 9.327, 6.855], [8.146, 4.091, 1.026], [5.617, 4.913, 10.555], [9.38, 1.506, 0.16], [1.731, 8.833, 4.585], [5.905, 9.06, 5.761]], "Zn": [[4.766, 2.879, 5.8], [1.043, 4.126, 2.504], [6.569, 10.395, 10.285], [4.304, 1.559, 9.049]]}}, "run_times": ["melt and quench on the learned potential PET-MAD-S 1.6 (with VASP's single points, to correct its pressure), 6 runs (97 to 102 atoms): 3,743 to 3,987 s each on 4 vCPUs (Intel Xeon).", "r²SCAN+rVV10 relaxation in VASP, 6 runs (97 to 102 atoms): 630 to 1,881 s each on 16 vCPUs (AMD EPYC, Intel Xeon).", "r²SCAN response to a field in VASP, 4 runs (97 to 102 atoms): 660 to 1,943 s each on 16 vCPUs (AMD EPYC, Intel Xeon).", "r²SCAN+rVV10 force constants in VASP, 4 runs (97 to 102 atoms): 1,220 to 1,650 s each on 16 vCPUs (AMD EPYC, Intel Xeon).", "r²SCAN+rVV10 elastic constants in VASP, 6 runs (97 to 102 atoms): 1,466 to 2,540 s each on 16 vCPUs (AMD EPYC, Intel Xeon).", "HSE06 levels in VASP, 4 runs (97 to 102 atoms): 102 to 390 s each on 16 vCPUs (AMD EPYC, Intel Xeon).", "r²SCAN optical spectrum in VASP, 4 runs (97 to 102 atoms): 314 to 499 s each on 16 vCPUs (AMD EPYC, Intel Xeon).", "r²SCAN response to a field in VASP (again, by damped steps, as the Born charges had missed their sum rule) (100 atoms): 2,029 s on 16 vCPUs (AMD EPYC)."]}